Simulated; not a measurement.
{"formula": "Cr3Ga", "space_group": "Pm-3n", "property": "an error bar on a formation energy", "method": {"name": "BEEF-vdW's ensemble, starting from the crystal as relaxed in r²SCAN", "program": "VASP 6.6.1", "settings": {"compare": "elements"}, "run_in": "BEEF-vdW", "as_run": ["Energies in BEEF-vdW, by VASP. Each spread is one standard deviation over its ensemble of functionals, with the structures and densities held.", "The crystal was relaxed again in BEEF-vdW, from its ground state's magnetic order, and its volume fell by 15.0% and it lost its moments."], "by_quantity": ["formation energy: BEEF-vdW, with its ensemble's spread"], "in_general": "The crystal, its elements and competing phases are relaxed in BEEF-vdW, which has an ensemble of variants (Wellendorff et al., 2012). All variants are GGAs with the same dispersion, so their spread misses shared errors. Of our 124 nonmagnetic compounds, 65% had a measured enthalpy within one spread. BEEF-vdW's formation enthalpies averaged 0.18 eV per atom too shallow for insulators, 0.12 for carbides, nitrides and borides, and about right for intermetallics. VASP gives the energies, their parts, forces and stresses, and ASE makes the ensemble's members from the parts. Our own scripts step the structures to their minima, take differences between phases, and work out the members' spread and shares."}, "notes": ["Energies in BEEF-vdW, by VASP. Each spread is one standard deviation over its ensemble of functionals, with the structures and densities held.", "It wasn't set against any competing phase.", "All the ensemble's functionals are GGAs, so its spread leaves out what a U or exact exchange would do to d or f electrons with moments. Our 124 test compounds had no moments."], "structure": {"cell": {"a": 4.859}, "sites": [["Cr", "6c", 0.25, 0, 0.5], ["Ga", "2a", 0, 0, 0]], "relaxed_in": "r²SCAN", "starting_structure": "a measured one from the Crystallography Open Database"}, "values": {"formation_energy_in_BEEF-vdW_in_eV_per_atom": "0.0 (relaxed again to a volume 15% smaller than its ground state's)", "spread_of_the_formation_energy_over_BEEF-vdW's_ensemble_in_eV_per_atom": "0.098 (relaxed again to a volume 15% smaller than its ground state's)"}, "notes_on_the_results": {"notes": ["The crystal was relaxed again in BEEF-vdW, from its ground state's magnetic order, and its volume fell by 15.0% and it lost its moments.", "Formation energy: 0.000 eV per atom, with a spread of 0.098, from antiferromagnetic bcc Cr (space group Im-3m) and α-Ga (space group Cmce).", "In BEEF-vdW the crystal relaxed again to a volume 15% smaller than its ground state's. So a difference from a value for the ground state's structure may be partly the structure's."], "on_the_method": {"uncertainty_of_the_calculation": {"formation energy": "0.1 eV per atom"}}}, "run_times": {"this_calculation": ["VASP, BEEF-vdW single point, 2 runs (8 atoms, spin-polarised): 74 s (54 k-points, light settings) and 6.8 min (500 k-points) on 16 vCPUs.", "The learned potential PET-OMat, finite-difference Hessian to precondition DFT's relaxation, 4 runs (8 atoms): 6 to 8 s each on 4 vCPUs (Intel Xeon), summing to 28 s.", "VASP, BEEF-vdW relaxation, 4 runs (8 atoms): from 2.9 min (500 k-points, 3 steps) to 18 min (196 k-points, spin-polarised, 9 steps) on 16 vCPUs (AMD EPYC), summing to 40 min.", "VASP, BEEF-vdW single point with its error ensemble, 3 runs: from 37 s (2 atoms, 4,394 k-points, spin-polarised) to 2.6 min (4 atoms, 1,440 k-points) on 16 vCPUs, summing to 4.2 min.", "Together these used 14 vCPU-hours."]}}